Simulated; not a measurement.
{"guest": "Ge", "face": "C54-TiSi₂(111)", "about": "Ge in place of Si, from the face inwards. That bears on whether it gathers at the face of a growing film of TiSi2, or is buried in it. The face was cut from the crystal with a = 4.81, b = 8.27, c = 8.54 Å, with Si outermost.", "method": "Plane-wave PAW DFT in VASP 6.6.1, with its usual datasets at 450 eV. rev-vdW-DF2 made the structures, from the proposals of the learned potential PET-MAD. RPBE, BEEF-vdW and r²SCAN+rVV10 are single points on those, with all lengths scaled to each one's own lattice. The face is an ideal one, in a small cell with no other defect, and energies are electronic unless they say otherwise. The slab is Ti18Si36, 10.6 Å thick with its lowest 15 atoms held, in a cell of 0.68 nm² by 24.4 Å. Its k-mesh is 3×2 shifted for structures and 5×4 shifted for energies, which are extrapolated from a Gaussian smearing of 0.2 eV, and have a dipole correction. The slab's runs have no spin, and each state was tested for a magnet from one start in rev-vdW-DF2. As the clean slab relaxed, an atom moved by 1.07 Å from the ideal cut. Against rev-vdW-DF2's, lengths are +0.7% in RPBE, -0.1% in BEEF-vdW, -0.4% in r²SCAN+rVV10. The guest is counted from solid Ge, and the atom that it replaces from solid Si, which needn't be in equilibrium with this compound.", "search": "One Si atom was replaced in each of 4 of its planes. At each site, PET-MAD relaxed 32 starts up to 1.5 Å off the site, and DFT the lowest one or two that stayed within 2.4 Å of it and left the other atoms on theirs. Any structure in which whole planes of the film had slid was set aside, even if lower, since these values are for the unfaulted film. The guest may be lower between the atoms, on top of the face, or where a neighbour has filled the site, none of which is sought here, and nor is any barrier.", "known_errors": ["Our check against measurements, mostly quoted ones, had only lone atoms in pure metals, with no halogen and only two on a lattice site. It added the interstitials' zero-point energies. For the deepest H's energy against the enthalpy of solution in the bulk, in 14 cases (H), rev-vdW-DF2 was off by a mean 0.11 eV (24% of their mean size), and by 21% in the changes between them, which met our mark. The first figure is 42% in RPBE, 52% in BEEF-vdW and 23% in r²SCAN+rVV10. For the face's state against the deepest, beside the enthalpy of segregation, in 15 cases (C, S, Si and H), rev-vdW-DF2 was off by a mean 0.29 eV (23% of their mean size), and by 56% in the changes between them, which missed our mark. The first figure is 25% in RPBE, 25% in BEEF-vdW and 30% in r²SCAN+rVV10. Those on a lattice site were off by 0.70 eV (50%) and 0.75 eV (79%), against measurements that we had marked beforehand as weak.", "In random samples, the differences between a case's states and tops moved by a mean 0.01 eV (1% of their mean size) and at most 0.10 eV, in 174 cases, with two more k-points each way in rev-vdW-DF2. Lone atoms' formation energies then moved by a mean 0.01 eV (1% of their mean size) and at most 0.14 eV, in 171 cases. The Bader charges' grid wasn't tested.", "Our DFT code, a second code with its own datasets, differed on the energies between states and tops by a mean 0.02 eV (1% of their mean size) and at most 0.14 eV, in 122 cases, and in r²SCAN+rVV10 by a mean 0.02 eV (1% of their mean size) and at most 0.15 eV, in 122 cases. It didn't repeat the formation energies.", "On lattice sites, a larger slab moved those differences in rev-vdW-DF2 by a mean 0.11 eV (13% of their mean size) and at most 0.53 eV, in 18 cases, and the formation energies by a mean 0.09 eV (5% of their mean size) and at most 0.59 eV, in 20 cases.", "Between the atoms, a larger slab moved those differences in rev-vdW-DF2 by a mean 0.08 eV (4% of their mean size) and at most 0.37 eV, in 9 cases, and the formation energies by a mean 0.05 eV (4% of their mean size) and at most 0.20 eV, in 9 cases.", "With three times the starts, on the same potential, 1 of 119 states and 1 of 15 tops were new or over 0.05 eV lower."], "sites": [{"site_under_the_outermost_atoms_Å": 0.0, "the_guest_lies": "in the site", "formation_energy_eV": {"rev-vdW-DF2": -0.27, "RPBE": -0.23, "BEEF-vdW": -0.28, "r²SCAN+rVV10": -0.23, "range": "0.05 eV, 20% of their mean size", "signs": "agree"}, "energy_over_that_at_4.4_Å_eV": {"rev-vdW-DF2": -0.56, "RPBE": -0.59, "BEEF-vdW": -0.68, "r²SCAN+rVV10": -0.51, "range": "0.17 eV, 29% of their mean size", "signs": "agree"}, "in_rev-vdW-DF2": {"move_off_the_site_Å": 0.18, "height_over_the_clean_face's_outermost_atoms_Å": 0.17, "nearest_neighbours_Å": {"Si": [2.49, 2.53], "Ti": [2.6, 2.73, 2.98]}, "bader_charge_e": -0.42, "largest_move_of_a_film_atom_Å": 0.05, "it_and_its_neighbours_Å": "Ge 0.00 0.00 0.17; Si 0.11 0.27 -2.30; Si 0.22 2.38 -0.67; Ti 1.65 -1.66 -0.97; Ti -2.10 1.32 -0.97; Ti -1.47 -1.72 -1.78"}}, {"site_under_the_outermost_atoms_Å": 0.6, "the_guest_lies": "in the site", "formation_energy_eV": {"rev-vdW-DF2": -0.12, "RPBE": -0.06, "BEEF-vdW": -0.07, "r²SCAN+rVV10": -0.09, "range": "0.06 eV, of values near zero", "signs": "agree"}, "energy_over_that_at_4.4_Å_eV": {"rev-vdW-DF2": -0.41, "RPBE": -0.41, "BEEF-vdW": -0.47, "r²SCAN+rVV10": -0.38, "range": "0.09 eV, 22% of their mean size", "signs": "agree"}, "in_rev-vdW-DF2": {"move_off_the_site_Å": 0.23, "height_over_the_clean_face's_outermost_atoms_Å": -0.4, "nearest_neighbours_Å": {"Si": [2.48, 2.9, 2.95], "Ti": [2.51, 2.64, 2.72, 2.87]}, "bader_charge_e": -0.64, "largest_move_of_a_film_atom_Å": 0.04, "it_and_its_neighbours_Å": "Ge 0.00 0.00 -0.40; Si -0.19 -2.44 -0.02; Ti 1.60 1.84 -0.97; Ti -2.31 -1.15 -0.97; Ti -1.53 1.78 -1.77; Ti 2.23 -1.20 -1.76; Si 0.72 0.76 -3.10; Si -0.11 -2.20 -2.36"}}, {"site_under_the_outermost_atoms_Å": 3.1, "the_guest_lies": "in the site", "formation_energy_eV": {"rev-vdW-DF2": 0.29, "RPBE": 0.35, "BEEF-vdW": 0.4, "r²SCAN+rVV10": 0.28, "range": "0.12 eV, 36% of their mean size", "signs": "agree"}, "energy_over_that_at_4.4_Å_eV": {"rev-vdW-DF2": -0.01, "RPBE": 0.0, "BEEF-vdW": -0.01, "r²SCAN+rVV10": 0.0, "range": "0.01 eV, of values near zero", "signs": "too near zero to tell"}, "in_rev-vdW-DF2": {"move_off_the_site_Å": 0.03, "height_over_the_clean_face's_outermost_atoms_Å": -3.09, "nearest_neighbours_Å": {"Si": [2.56, 2.61, 2.76, 2.77, 2.85], "Ti": [2.56, 2.58, 2.79, 2.82, 2.83]}, "bader_charge_e": -0.57, "largest_move_of_a_film_atom_Å": 0.08, "it_and_its_neighbours_Å": "Ge 0.00 0.00 -3.09; Si -2.32 -1.02 -3.40; Ti 0.88 1.09 -0.94; Ti -0.08 -2.02 -4.69; Si 1.65 2.00 -3.41; Si -1.50 1.91 -4.40; Si -0.72 -0.80 -0.54; Ti 0.78 0.92 -5.61; Ti -2.26 1.01 -1.73; Ti 1.51 -1.97 -1.73; Si 2.28 -1.09 -4.40"}}, {"site_under_the_outermost_atoms_Å": 4.4, "the_guest_lies": "in the site", "formation_energy_eV": {"rev-vdW-DF2": 0.29, "RPBE": 0.35, "BEEF-vdW": 0.4, "r²SCAN+rVV10": 0.28, "range": "0.12 eV, 36% of their mean size", "signs": "agree"}, "in_rev-vdW-DF2": {"move_off_the_site_Å": 0.01, "height_over_the_clean_face's_outermost_atoms_Å": -4.38, "nearest_neighbours_Å": {"Si": [2.5, 2.57, 2.76, 2.84, 2.84], "Ti": [2.56, 2.59, 2.76, 2.78, 2.9]}, "bader_charge_e": -0.59, "largest_move_of_a_film_atom_Å": 0.06, "it_and_its_neighbours_Å": "Ge 0.00 0.00 -4.38; Si 0.83 1.13 -2.30; Ti -2.36 -0.94 -4.68; Si -0.07 -1.99 -5.99; Ti 1.56 2.04 -4.68; Si 1.50 -1.91 -3.08; Ti 2.27 -1.00 -5.60; Ti -1.49 1.99 -5.60; Si 0.77 1.02 -6.91; Si -2.29 1.10 -3.10; Ti -0.75 -0.88 -1.72"}}], "run_times": ["rev-vdW-DF2 single points on a crystal at several volumes in VASP, 3 runs (2 to 6 atoms): 395 to 784 s each on 16 vCPUs (AMD EPYC).", "RPBE single points on a crystal at several volumes in VASP, 3 runs (2 to 6 atoms): 23 to 281 s each on 16 vCPUs (AMD EPYC).", "BEEF-vdW single points on a crystal at several volumes in VASP, 3 runs (2 to 6 atoms): 395 to 917 s each on 16 vCPUs (AMD EPYC).", "r²SCAN+rVV10 single points on a crystal at several volumes in VASP, 3 runs (2 to 6 atoms): 207 to 1,004 s each on 16 vCPUs (AMD EPYC).", "a search with the learned potential PET-MAD, 5 runs (54 atoms): 32 to 62 s each on 16 vCPUs (AMD EPYC).", "rev-vdW-DF2 relaxation of a slab in VASP, with the learned potential PET-MAD choosing the steps, 6 runs (54 atoms): 446 to 1,085 s each on 16 vCPUs (AMD EPYC, Intel Xeon).", "rev-vdW-DF2 single point on a slab in VASP, with Bader's charges by critic2, 5 runs (54 atoms): 620 to 987 s each on 16 vCPUs (AMD EPYC).", "RPBE, BEEF-vdW and r²SCAN+rVV10 single points on a slab in VASP, 5 runs (54 atoms): 1,650 to 6,392 s each on 16 vCPUs (AMD EPYC).", "rev-vdW-DF2 test for spin in VASP, 5 runs (54 atoms): 716 to 2,927 s each on 16 vCPUs (AMD EPYC, Intel Xeon)."]}